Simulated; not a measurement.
{"formula": "C32H24N2O14Rh2", "space_group": "P-1", "property": "electric field gradients and quadrupole couplings", "method": {"name": "r²SCAN+rVV10", "program": "dft", "known_error": "In our tests on 74 crystals, none a known magnet or with a U, 83 quadrupole couplings lay typically 10% from the measured ones, but small ones can be far off, and in four salts with nearly degenerate d orbitals Fe's Mössbauer splittings were mostly 1.6 to 3 times too large."}, "notes": ["The gradients are for atoms at rest. Vzz is the tensor's principal value of largest size. A coupling is the size of eQVzz/h, for the isotope's tabulated quadrupole moment Q (Stone, IAEA, INDC(NDS)-0833, 2021). A site's number counts its element's sites in the structure's order.", "The gradients are those of the magnetic state, whose order, uneven filling of the orbitals or slight distortion can give a site a gradient or an asymmetry that the structure's symmetry forbids. Where it makes a site's atoms differ, the largest is given. An NQR line leaves out the hyperfine field of that order, which would split it.", "Our tests had no ²H, and no ¹⁴N in a molecule. Where water or a CH₃, NH₃ or NH₄ group turns, a measured coupling is an average, and can be far smaller.", "The remaining notes are on the crystal's structure and ground state.", "Where the moments lie on non-metals, the gap in r²SCAN+rVV10 can be far narrower than a hybrid functional's.", "r²SCAN+rVV10 can choose the wrong magnetic order, or give one to a crystal that really has none."], "caution": "Some of these results are doubtful; see the notes after them.", "values": {"sites": {"N": {"Vzz_1e21_V_per_m2": -7.53, "asymmetry": 0.37, "Vzz_axis": "at 59° to its shortest bond (to C)", "isotope": "14N", "quadrupole_coupling_size_MHz": 3.72, "highest_NQR_line_MHz": 3.14}, "H1": {"Vzz_1e21_V_per_m2": 2.88, "asymmetry": 0.04, "isotope": "2H", "quadrupole_coupling_size_MHz": 0.199, "highest_NQR_line_MHz": 0.151}, "H2": {"Vzz_1e21_V_per_m2": 2.79, "asymmetry": 0.07, "isotope": "2H", "quadrupole_coupling_size_MHz": 0.193, "highest_NQR_line_MHz": 0.148}, "H3": {"Vzz_1e21_V_per_m2": 2.89, "asymmetry": 0.04, "isotope": "2H", "quadrupole_coupling_size_MHz": 0.2, "highest_NQR_line_MHz": 0.152}, "H4": {"Vzz_1e21_V_per_m2": 2.86, "asymmetry": 0.06, "isotope": "2H", "quadrupole_coupling_size_MHz": 0.198, "highest_NQR_line_MHz": 0.151}, "H5": {"Vzz_1e21_V_per_m2": 2.88, "asymmetry": 0.06, "isotope": "2H", "quadrupole_coupling_size_MHz": 0.199, "highest_NQR_line_MHz": 0.152}, "H6": {"Vzz_1e21_V_per_m2": 2.89, "asymmetry": 0.04, "isotope": "2H", "quadrupole_coupling_size_MHz": 0.2, "highest_NQR_line_MHz": 0.152}, "H7": {"Vzz_1e21_V_per_m2": 2.79, "asymmetry": 0.06, "isotope": "2H", "quadrupole_coupling_size_MHz": 0.193, "highest_NQR_line_MHz": 0.147}, "H8": {"Vzz_1e21_V_per_m2": 2.78, "asymmetry": 0.07, "isotope": "2H", "quadrupole_coupling_size_MHz": 0.192, "highest_NQR_line_MHz": 0.148}, "H9": {"Vzz_1e21_V_per_m2": 2.86, "asymmetry": 0.06, "isotope": "2H", "quadrupole_coupling_size_MHz": 0.198, "highest_NQR_line_MHz": 0.151}, "H10": {"Vzz_1e21_V_per_m2": 2.89, "asymmetry": 0.04, "isotope": "2H", "quadrupole_coupling_size_MHz": 0.2, "highest_NQR_line_MHz": 0.152}, "H11": {"Vzz_1e21_V_per_m2": 2.89, "asymmetry": 0.03, "isotope": "2H", "quadrupole_coupling_size_MHz": 0.2, "highest_NQR_line_MHz": 0.152}, "H12": {"Vzz_1e21_V_per_m2": 2.88, "asymmetry": 0.07, "isotope": "2H", "quadrupole_coupling_size_MHz": 0.199, "highest_NQR_line_MHz": 0.152}, "Rh": {"Vzz_1e21_V_per_m2": -15.2, "asymmetry": 0.35}, "C1": {"Vzz_1e21_V_per_m2": 2.83, "asymmetry": 0.83}, "C2": {"Vzz_1e21_V_per_m2": 3.25, "asymmetry": 0.12}, "C3": {"Vzz_1e21_V_per_m2": 3.13, "asymmetry": 0.06}, "C4": {"Vzz_1e21_V_per_m2": 3.32, "asymmetry": 0.11}, "C5": {"Vzz_1e21_V_per_m2": 2.9, "asymmetry": 0.84}, "C6": {"Vzz_1e21_V_per_m2": 3.16, "asymmetry": 0.02}, "C7": {"Vzz_1e21_V_per_m2": 2.19, "asymmetry": 0.71}, "C8": {"Vzz_1e21_V_per_m2": 3.23, "asymmetry": 0.12}, "C9": {"Vzz_1e21_V_per_m2": 3.04, "asymmetry": 0.07}, "C10": {"Vzz_1e21_V_per_m2": 3.36, "asymmetry": 0.11}, "C11": {"Vzz_1e21_V_per_m2": 3.27, "asymmetry": 0.67}, "C12": {"Vzz_1e21_V_per_m2": 3.17, "asymmetry": 0.18}, "C13": {"Vzz_1e21_V_per_m2": 2.2, "asymmetry": 0.72}, "C14": {"Vzz_1e21_V_per_m2": 3.27, "asymmetry": 0.67}, "C15": {"Vzz_1e21_V_per_m2": 3.27, "asymmetry": 0.11}, "C16": {"Vzz_1e21_V_per_m2": 3.04, "asymmetry": 0.04}, "O1": {"Vzz_1e21_V_per_m2": 14.7, "asymmetry": 0.07, "isotope": "17O", "quadrupole_coupling_size_MHz": 9.07, "highest_NQR_line_MHz": 2.72}, "O2": {"Vzz_1e21_V_per_m2": 14.4, "asymmetry": 0.01, "isotope": "17O", "quadrupole_coupling_size_MHz": 8.92, "highest_NQR_line_MHz": 2.68}, "O3": {"Vzz_1e21_V_per_m2": 14.5, "asymmetry": 0.02, "isotope": "17O", "quadrupole_coupling_size_MHz": 8.97, "highest_NQR_line_MHz": 2.69}, "O4": {"Vzz_1e21_V_per_m2": 10.2, "asymmetry": 0.68, "isotope": "17O", "quadrupole_coupling_size_MHz": 6.34, "highest_NQR_line_MHz": 1.77}, "O5": {"Vzz_1e21_V_per_m2": 10.2, "asymmetry": 0.69, "isotope": "17O", "quadrupole_coupling_size_MHz": 6.33, "highest_NQR_line_MHz": 1.76}, "O6": {"Vzz_1e21_V_per_m2": 10.1, "asymmetry": 0.72, "isotope": "17O", "quadrupole_coupling_size_MHz": 6.27, "highest_NQR_line_MHz": 1.73}, "O7": {"Vzz_1e21_V_per_m2": 10.1, "asymmetry": 0.69, "isotope": "17O", "quadrupole_coupling_size_MHz": 6.27, "highest_NQR_line_MHz": 1.75}}}, "structure": {"cell": {"a": 9.475, "b": 10.157, "c": 10.212, "alpha": 76.36, "beta": 63.33, "gamma": 64.52}, "sites": [["N", "2i", 0.1464, 0.4873, 0.01], ["H", "2i", 0.0077, 0.0895, 0.8685], ["H", "2i", 0.0133, 0.3808, 0.8129], ["H", "2i", 0.0621, 0.6795, 0.7679], ["H", "2i", 0.1875, 0.8306, 0.8007], ["H", "2i", 0.2207, 0.0751, 0.6382], ["H", "2i", 0.2407, 0.2281, 0.4085], ["H", "2i", 0.2449, 0.2219, 0.1845], ["H", "2i", 0.2797, 0.3588, 0.831], ["H", "2i", 0.3932, 0.0583, 0.7705], ["H", "2i", 0.3885, 0.6573, 0.5643], ["H", "2i", 0.4218, 0.9636, 0.1186], ["H", "2i", 0.4117, 0.8066, 0.3309], ["Rh", "2i", 0.3764, 0.4897, 0.0053], ["C", "2i", 0.0081, 0.4343, 0.8962], ["C", "2i", 0.0168, 0.2089, 0.2005], ["C", "2i", 0.0547, 0.877, 0.8162], ["C", "2i", 0.0447, 0.9792, 0.1461], ["C", "2i", 0.154, 0.4217, 0.9064], ["C", "2i", 0.1885, 0.153, 0.1759], ["C", "2i", 0.216, 0.9211, 0.1249], ["C", "2i", 0.288, 1.0091, 0.1383], ["C", "2i", 0.3041, 0.1355, 0.5962], ["C", "2i", 0.3155, 0.2206, 0.4665], ["C", "2i", 0.3198, 0.7666, 0.0864], ["C", "2i", 0.4023, 0.1253, 0.6691], ["C", "2i", 0.4269, 0.295, 0.4081], ["C", "2i", 0.4451, 0.3798, 0.2655], ["C", "2i", 0.4745, 0.7154, 0.5184], ["C", "2i", 0.4874, 0.7996, 0.388], ["O", "2i", 0.0598, 1.0094, 0.498], ["O", "2i", 0.089, 0.6108, 0.489], ["O", "2i", 0.1927, 0.6672, 0.4229], ["O", "2i", 0.2436, 0.6952, 0.076], ["O", "2i", 0.3374, 0.4011, 0.2135], ["O", "2i", 0.4307, 0.5774, 0.7957], ["O", "2i", 0.4758, 0.7169, 0.0662]], "relaxed_in": "r²SCAN+rVV10", "starting_structure": "a measured one from the Crystallography Open Database"}, "ground_state": {"method": "r²SCAN+rVV10", "program": "dft", "energy_above_hull_meV_per_atom": 377, "magnetic_order": "ferromagnetic", "kind_of_order_is_decided_in_this_method": false}, "notes_on_the_results": {"notes": ["By Löwdin's projections, N's p orbital along the axis of Vzz holds 1.54 electrons, and the two across it 1.17 each on average. These counts move charge from anions to cations, so they compare only between sites with like neighbours, and to about 0.03 electron. In our tests such counts followed large changes of a gradient, but not always those of about 10%.", "Where the asymmetry is near 1, Vzz's sign and axis say little.", "The remaining notes are on the crystal's structure and ground state.", "Its volume ends 5% smaller than in the measured structure from which it began. The calculation leaves out thermal and zero-point expansion.", "The magnetic order is undecided, since the lowest states are too close to rank with confidence."]}, "run_times": {"this_property": ["r²SCAN+rVV10 single point with electric field gradients (74 atoms, 4×4×4 k-mesh, spin-polarised): 2.1 min on 16 vCPUs (AMD EPYC).", "r²SCAN+rVV10 single point (74 atoms, 4×4×4 k-mesh, spin-polarised): 3.0 min on 16 vCPUs (AMD EPYC).", "Together these used 83 vCPU-minutes."]}}